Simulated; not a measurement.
{"formula": "CsSnCl3", "space_group": "Pm-3m", "property": "Bader charges", "method": {"name": "r²SCAN+rVV10, with Bader's analysis of the density", "program": "our DFT code", "known_error": "In our tests on over 100 crystals, our DFT code's and VASP's mean charges of an element differed by 0.01 e in the median, and by about 0.3 e at most, in perchlorates, where our DFT code's match a calculation with all the electrons."}, "notes": ["A Bader charge is not an oxidation state: in a salt it's usually smaller, and in an alloy it also counts how the atoms share the space.", "Our own script averages the atoms' charges, and gives any maximum of the density on a bond between two like atoms of a non-metal or metalloid to those atoms.", "The values leave out spin–orbit coupling.", "The remaining notes are on the crystal's structure and ground state.", "A real form can lie above another if it is made at high pressure or temperature. DFT can also misrank two forms, as r²SCAN puts rutile above anatase, and hcp Co above bcc.", "With spin–orbit coupling a gap in r²SCAN+rVV10 is usually too narrow, so it needn't be nearer the real one than the gap without."], "caution": "The crystal's structure or ground state is in some doubt; see the notes after the results.", "structure": {"cell": {"a": 5.521}, "sites": [["Cs", "1a", 0, 0, 0], ["Sn", "1b", 0.5, 0.5, 0.5], ["Cl", "3c", 0, 0.5, 0.5]], "relaxed_in": "r²SCAN+rVV10", "starting_structure": "a calculated one from the Materials Project"}, "values": {"mean_charges_e": {"Cs": 0.9, "Sn": 1.33, "Cl": -0.74}, "mean_basin_volumes_Å3": {"Cs": 42.0, "Sn": 20.7, "Cl": 34.9}}, "ground_state": {"method": "r²SCAN+rVV10", "program": "our DFT code", "energy_above_hull_meV_per_atom": 27, "magnetic_order": "none"}, "notes_on_the_results": {"notes": ["The remaining notes are on the crystal's structure and ground state.", "The crystal lies 27 meV per atom above another structure of this formula, a measured one (COD 1527954) in space group P2_1/c.", "At its size, the gap in r²SCAN+rVV10 is typically 20 to 40% too narrow, by our tests, and can be under half the real one."]}, "run_times": {"this_property": ["Our DFT code, r²SCAN+rVV10 single point with Bader charges (5 atoms, 256 k-points): 9 s on 4 vCPUs (AMD EPYC)."]}}